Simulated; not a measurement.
{"formula": "Ca8Mn5Ti3O24", "space_group": "P4/mmm", "property": "electric field gradients and quadrupole couplings", "method": {"name": "r²SCAN+U (U = 1.7 eV on Mn and 1.4 eV on Ti)", "program": "dft", "known_error": "In our tests on 74 crystals, none a known magnet or with a U, 83 quadrupole couplings lay typically 10% from the measured ones, but small ones can be far off, and in four salts with nearly degenerate d orbitals Fe's Mössbauer splittings were mostly 1.6 to 3 times too large."}, "notes": ["The gradients are for atoms at rest. Vzz is the tensor's principal value of largest size. A coupling is the size of eQVzz/h, for the isotope's tabulated quadrupole moment Q (Stone, IAEA, INDC(NDS)-0833, 2021). A site's number counts its element's sites in the structure's order.", "The gradients are those of the magnetic state, whose order, uneven filling of the orbitals or slight distortion can give a site a gradient or an asymmetry that the structure's symmetry forbids. Where it makes a site's atoms differ, the largest is given. An NQR line leaves out the hyperfine field of that order, which would split it.", "The remaining notes are on the crystal's structure and ground state.", "In our tests on oxides, the gap in r²SCAN with a U missed measured ones by 0.5 eV on average, and was about as often too wide as too narrow.", "r²SCAN+U can choose the wrong magnetic order, or give one to a crystal that really has none."], "structure": {"cell": {"a": 7.557, "c": 7.55}, "sites": [["Ca", "8r", 0.2481, 0.2481, 0.2442], ["Mn", "1a", 0, 0, 0], ["Mn", "1b", 0, 0, 0.5], ["Mn", "1c", 0.5, 0.5, 0], ["Mn", "2f", 0, 0.5, 0], ["Ti", "1d", 0.5, 0.5, 0.5], ["Ti", "2e", 0, 0.5, 0.5], ["O", "2g", 0, 0, 0.2486], ["O", "2h", 0.5, 0.5, 0.2446], ["O", "4i", 0, 0.5, 0.2446], ["O", "4l", 0.2495, 0, 0], ["O", "4m", 0.2456, 0, 0.5], ["O", "4n", 0.2496, 0.5, 0], ["O", "4o", 0.2494, 0.5, 0.5]], "relaxed_in": "r²SCAN+U (U = 1.7 eV on Mn and 1.4 eV on Ti)", "starting_structure": "a calculated one from the Materials Project"}, "values": {"sites": {"Ca": {"Vzz_1e21_V_per_m2": -0.13, "asymmetry": 0.17, "isotope": "43Ca", "quadrupole_coupling_size_MHz": 0.129, "highest_NQR_line_MHz": 0.027}, "Mn1": {"Vzz_1e21_V_per_m2": -0.88, "asymmetry": 0.0, "Vzz_axis": "along c (towards a neighbouring O)", "isotope": "55Mn", "quadrupole_coupling_size_MHz": 7.03, "highest_NQR_line_MHz": 2.11}, "Mn2": {"Vzz_1e21_V_per_m2": 4.97, "asymmetry": 0.0, "Vzz_axis": "along c (towards a neighbouring O)", "isotope": "55Mn", "quadrupole_coupling_size_MHz": 39.6, "highest_NQR_line_MHz": 11.9}, "Mn3": {"Vzz_1e21_V_per_m2": -5.24, "asymmetry": 0.0, "Vzz_axis": "along c (towards a neighbouring O)", "isotope": "55Mn", "quadrupole_coupling_size_MHz": 41.8, "highest_NQR_line_MHz": 12.5}, "Mn4": {"Vzz_1e21_V_per_m2": -4.91, "asymmetry": 0.23, "Vzz_axis": "along c (towards a neighbouring O)", "isotope": "55Mn", "quadrupole_coupling_size_MHz": 39.2, "highest_NQR_line_MHz": 11.6}, "Ti1": {"Vzz_1e21_V_per_m2": 3.82, "asymmetry": 0.0, "isotope": "49Ti", "quadrupole_coupling_size_MHz": 22.8, "highest_NQR_line_MHz": 4.89}, "Ti2": {"Vzz_1e21_V_per_m2": -4.29, "asymmetry": 0.18, "isotope": "49Ti", "quadrupole_coupling_size_MHz": 25.6, "highest_NQR_line_MHz": 5.47}, "O1": {"Vzz_1e21_V_per_m2": 11.5, "asymmetry": 0.0, "isotope": "17O", "quadrupole_coupling_size_MHz": 7.1, "highest_NQR_line_MHz": 2.13}, "O2": {"Vzz_1e21_V_per_m2": 6.35, "asymmetry": 0.0, "isotope": "17O", "quadrupole_coupling_size_MHz": 3.93, "highest_NQR_line_MHz": 1.18}, "O3": {"Vzz_1e21_V_per_m2": 6.37, "asymmetry": 0.07, "isotope": "17O", "quadrupole_coupling_size_MHz": 3.94, "highest_NQR_line_MHz": 1.18}, "O4": {"Vzz_1e21_V_per_m2": 11.6, "asymmetry": 0.04, "isotope": "17O", "quadrupole_coupling_size_MHz": 7.18, "highest_NQR_line_MHz": 2.15}, "O5": {"Vzz_1e21_V_per_m2": 6.25, "asymmetry": 0.16, "isotope": "17O", "quadrupole_coupling_size_MHz": 3.87, "highest_NQR_line_MHz": 1.15}, "O6": {"Vzz_1e21_V_per_m2": 11.5, "asymmetry": 0.08, "isotope": "17O", "quadrupole_coupling_size_MHz": 7.13, "highest_NQR_line_MHz": 2.14}, "O7": {"Vzz_1e21_V_per_m2": -0.41, "asymmetry": 0.32, "isotope": "17O", "quadrupole_coupling_size_MHz": 0.254, "highest_NQR_line_MHz": 0.075}}}, "ground_state": {"method": "r²SCAN+U", "program": "dft", "energy_above_hull_meV_per_atom": 61, "magnetic_order": "ferrimagnetic"}, "notes_on_the_results": {"notes": ["By Löwdin's projections, Mn2's d orbitals hold 4.97 electrons, and dxy + dx²−y² − (dxz + dyz)/2 − dz² is +0.05, with z along the axis of Vzz; Mn3's d orbitals hold 4.98 electrons, and dxy + dx²−y² − (dxz + dyz)/2 − dz² is −0.05, with z along the axis of Vzz; Mn4's d orbitals hold 4.98 electrons, and dxy + dx²−y² − (dxz + dyz)/2 − dz² is −0.05, with z along the axis of Vzz. These counts move charge from anions to cations, so they compare only between sites with like neighbours, and to about 0.03 electron. A positive imbalance makes Vzz more positive, but uneven p orbitals, which aren't counted, often outweigh it."]}, "run_times": {"this_property": ["r²SCAN+U single point with electric field gradients (40 atoms, 150 k-points, spin-polarised): 56 s on 16 vCPUs (AMD EPYC).", "r²SCAN+U single point (40 atoms, 150 k-points, spin-polarised): 69 s on 16 vCPUs (AMD EPYC).", "Together these used 33 vCPU-minutes."]}}